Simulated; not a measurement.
{"material": "amorphous Ta₁O₁.₈₂N₀.₄₅ on 4H-SiC", "family": "amorphous insulators on GaN and silicon carbide", "design": {"channel": "4H-SiC", "host": "Ta", "guest": null, "share": 0.2, "nitrogen": 0.2}, "what": "one periodic stack of amorphous Ta₁O₁.₈₂N₀.₄₅ and 4H-SiC(0001), with two interfaces", "formula": "Ta29C120H24N15O62Si120", "method": "Quenched from the melt with the learned potential PET-MAD, and partly relaxed in r²SCAN with the channel's inner planes held. The barriers use this stack's line-up, HSE06 edges for the channel, and dielectric-dependent PBE0 edges for the vibrating glass. The channel is two mirrored halves, whose backs are capped with hydrogen and face each other across a gap.", "check_against_measurements": {"summary": "Barriers for holes were compared with 18 photoemission values from three groups, mostly of simple oxides on GaN. A change of insulator within one group's values was 0.63 eV off, against 1.03 eV for predicting no change, but among the metal oxides alone it was hardly better than predicting no change. Barriers for electrons failed the same check (1.6 eV off, no better than no change), and oxynitrides, the interface's own dipole and the other properties are unchecked.", "properties": {"barrier for holes": {"bar": "missed, with an error in a change of 0.63 eV, where 0.5 was allowed and predicting no change gives 1.03", "least_change_taken_as_resolved": "0.65 eV"}}, "failed": {"barrier for electrons": "an error in a change of 1.63 eV, against a bar of 0.50 and 1.60 for predicting no change"}}, "known_limit": "Against 12 measured cases on GaN and SiC, ten of this method's conduction edges were within about 0.8 eV, as often high as low. MgO's was about 3 eV too low, and that of an oxide of Al and Ti 1.5 eV too high. So a change in the barrier for electrons between insulators was no better than predicting none.", "caveats": ["By our own rule, a cell is partly crystallised if its cations' strongest Bragg peak is over half a perfect crystal's. Glassy ones have 0.15 to 0.4 of it, and some lie between.", "The hybrid's gaps of these glasses can miss those of real films by about 2 eV either way. Silica's is 9.9 eV against a measured 8.9 (Afanas'ev and Stesmans, 2000), and MgO's barriers on GaN are 2.3 eV for holes and 0.1 for electrons, against a measured 1.2 and 2.8 (Supardan and colleagues, 2019)."], "quench_ps": 13.8, "partly_crystallised": false, "strongest_bragg_peak_of_the_cations": 0.299, "barriers_ev": {"electrons": -0.225, "holes": 1.261}, "r2scan_gap_at_one_k_point_ev": 1.994, "largest_force_left_ev_angstrom": 0.076, "structure_from_learned_potential": {"lattice_angstrom": [[9.228, 5.328, 0.0], [-9.228, 5.328, 0.0], [0.0, 0.0, 44.296]], "sites_fractional": [["Si", 0.9979, 0.5001, 0.6188], ["Si", 0.1638, 0.8324, 0.6184], ["Si", 0.0091, 0.0073, 0.6213], ["Si", 0.1668, 0.3376, 0.618], ["Si", 0.3321, 0.6729, 0.619], ["Si", 0.3335, 0.1751, 0.6191], ["Si", 0.507, 0.5139, 0.6205], ["Si", 0.666, 0.8394, 0.6171], ["Si", 0.5004, 0.0037, 0.6183], ["Si", 0.6656, 0.3383, 0.617], ["Si", 0.8344, 0.6757, 0.6194], ["Si", 0.8315, 0.1688, 0.6187], ["C", 0.1649, 0.6673, 0.604], ["C", 0.3331, 0.0042, 0.6058], ["C", 0.1676, 0.1715, 0.604], ["C", 0.3359, 0.5062, 0.6058], ["C", 0.4994, 0.8377, 0.6038], ["C", 0.5003, 0.3416, 0.6051], ["C", 0.6694, 0.6745, 0.6039], ["C", 0.8377, 0.0044, 0.6057], ["C", 0.6662, 0.17, 0.604], ["C", 0.833, 0.5068, 0.6047], ["C", 0.0012, 0.8385, 0.605], ["C", 0.9986, 0.3337, 0.6044], ["Si", 0.1662, 0.6665, 0.5618], ["Si", 0.3332, 0.0008, 0.5623], ["Si", 0.1663, 0.1669, 0.5619], ["Si", 0.3341, 0.5011, 0.5625], ["Si", 0.4996, 0.8338, 0.5615], ["Si", 0.4997, 0.3352, 0.5622], ["Si", 0.6671, 0.6677, 0.5617], ["Si", 0.8349, 0.0009, 0.5624], ["Si", 0.6666, 0.167, 0.5616], ["Si", 0.8335, 0.5018, 0.562], ["Si", 0.9999, 0.8342, 0.5622], ["Si", 0.9995, 0.333, 0.5619], ["C", 0.1667, 0.5, 0.5477], ["C", 0.3333, 0.8333, 0.5477], ["C", 0.1667, 1.0, 0.5477], ["C", 0.3333, 0.3333, 0.5477], ["C", 0.5, 0.6667, 0.5477], ["C", 0.5, 0.1667, 0.5477], ["C", 0.6667, 0.5, 0.5477], ["C", 0.8333, 0.8333, 0.5477], ["C", 0.6667, 1.0, 0.5477], ["C", 0.8333, 0.3333, 0.5477], ["C", 0.0, 0.6667, 0.5477], ["C", 0.0, 0.1667, 0.5477], ["Si", 0.1667, 0.5, 0.505], ["Si", 0.3333, 0.8333, 0.505], ["Si", 0.1667, 1.0, 0.505], ["Si", 0.3333, 0.3333, 0.505], ["Si", 0.5, 0.6667, 0.505], ["Si", 0.5, 0.1667, 0.505], ["Si", 0.6667, 0.5, 0.505], ["Si", 0.8333, 0.8333, 0.505], ["Si", 0.6667, 1.0, 0.505], ["Si", 0.8333, 0.3333, 0.505], ["Si", 0.0, 0.6667, 0.505], ["Si", 0.0, 0.1667, 0.505], ["C", 0.1667, 0.6667, 0.4907], ["C", 0.3333, 0.0, 0.4907], ["C", 0.1667, 0.1667, 0.4907], ["C", 0.3333, 0.5, 0.4907], ["C", 0.5, 0.8333, 0.4907], ["C", 0.5, 0.3333, 0.4907], ["C", 0.6667, 0.6667, 0.4907], ["C", 0.8333, 0.0, 0.4907], ["C", 0.6667, 0.1667, 0.4907], ["C", 0.8333, 0.5, 0.4907], ["C", 0.0, 0.8333, 0.4907], ["C", 0.0, 0.3333, 0.4907], ["Si", 0.1667, 0.6667, 0.4481], ["Si", 0.3333, 0.0, 0.4481], ["Si", 0.1667, 0.1667, 0.4481], ["Si", 0.3333, 0.5, 0.4481], ["Si", 0.5, 0.8333, 0.4481], ["Si", 0.5, 0.3333, 0.4481], ["Si", 0.6667, 0.6667, 0.4481], ["Si", 0.8333, 0.0, 0.4481], ["Si", 0.6667, 0.1667, 0.4481], ["Si", 0.8333, 0.5, 0.4481], ["Si", 0.0, 0.8333, 0.4481], ["Si", 0.0, 0.3333, 0.4481], ["C", 1.0, 0.5, 0.434], ["C", 0.1667, 0.8333, 0.434], ["C", 0.0, 0.0, 0.434], ["C", 0.1667, 0.3333, 0.434], ["C", 0.3333, 0.6667, 0.434], ["C", 0.3333, 0.1667, 0.434], ["C", 0.5, 0.5, 0.434], ["C", 0.6667, 0.8333, 0.434], ["C", 0.5, 1.0, 0.434], ["C", 0.6667, 0.3333, 0.434], ["C", 0.8333, 0.6667, 0.434], ["C", 0.8333, 0.1667, 0.434], ["Si", 1.0, 0.5, 0.3913], ["Si", 0.1667, 0.8333, 0.3913], ["Si", 0.0, 0.0, 0.3913], ["Si", 0.1667, 0.3333, 0.3913], ["Si", 0.3333, 0.6667, 0.3913], ["Si", 0.3333, 0.1667, 0.3913], ["Si", 0.5, 0.5, 0.3913], ["Si", 0.6667, 0.8333, 0.3913], ["Si", 0.5, 1.0, 0.3913], ["Si", 0.6667, 0.3333, 0.3913], ["Si", 0.8333, 0.6667, 0.3913], ["Si", 0.8333, 0.1667, 0.3913], ["C", 0.1667, 0.6667, 0.3771], ["C", 0.3333, 0.0, 0.3771], ["C", 0.1667, 0.1667, 0.3771], ["C", 0.3333, 0.5, 0.3771], ["C", 0.5, 0.8333, 0.3771], ["C", 0.5, 0.3333, 0.3771], ["C", 0.6667, 0.6667, 0.3771], ["C", 0.8333, 0.0, 0.3771], ["C", 0.6667, 0.1667, 0.3771], ["C", 0.8333, 0.5, 0.3771], ["C", 0.0, 0.8333, 0.3771], ["C", 0.0, 0.3333, 0.3771], ["H", 0.1667, 0.6667, 0.3529], ["H", 0.3333, 0.0, 0.3529], ["H", 0.1667, 0.1667, 0.3529], ["H", 0.3333, 0.5, 0.3529], ["H", 0.5, 0.8333, 0.3529], ["H", 0.5, 0.3333, 0.3529], ["H", 0.6667, 0.6667, 0.3529], ["H", 0.8333, 0.0, 0.3529], ["H", 0.6667, 0.1667, 0.3529], ["H", 0.8333, 0.5, 0.3529], ["H", 0.0, 0.8333, 0.3529], ["H", 0.0, 0.3333, 0.3529], ["Si", 0.0013, 0.5016, 0.9998], ["Si", 0.1657, 0.8367, 0.9991], ["Si", 0.9994, 0.0015, 0.001], ["Si", 0.1639, 0.3375, 0.9983], ["Si", 0.3399, 0.6699, 0.9995], ["Si", 0.3302, 0.1668, 0.9972], ["Si", 0.5028, 0.4976, 0.9982], ["Si", 0.6698, 0.8321, 0.0008], ["Si", 0.5037, 0.0005, 0.0008], ["Si", 0.6628, 0.3304, 0.0004], ["Si", 0.8332, 0.6663, 0.0024], ["Si", 0.8342, 0.1708, 0.0011], ["C", 0.1696, 0.67, 0.0128], ["C", 0.3345, 0.0021, 0.0128], ["C", 0.167, 0.1704, 0.0131], ["C", 0.3354, 0.4999, 0.0126], ["C", 0.5037, 0.8348, 0.0148], ["C", 0.4968, 0.3312, 0.0137], ["C", 0.6645, 0.6641, 0.0148], ["C", 0.8333, 0.0018, 0.0143], ["C", 0.6668, 0.1676, 0.0152], ["C", 0.8326, 0.4977, 0.0141], ["C", 0.0005, 0.8348, 0.0151], ["C", 0.0008, 0.336, 0.0148], ["Si", 0.1674, 0.6675, 0.0562], ["Si", 0.3335, 0.0008, 0.0561], ["Si", 0.1674, 0.168, 0.0562], ["Si", 0.3338, 0.4996, 0.056], ["Si", 0.5006, 0.8335, 0.057], ["Si", 0.4988, 0.3327, 0.0564], ["Si", 0.6654, 0.6657, 0.0571], ["Si", 0.8332, 0.0003, 0.0569], ["Si", 0.6666, 0.1669, 0.0572], ["Si", 0.8331, 0.499, 0.0568], ["Si", 0.0005, 0.8338, 0.0572], ["Si", 0.0004, 0.3339, 0.0569], ["C", 0.1667, 0.5, 0.0709], ["C", 0.3333, 0.8333, 0.0709], ["C", 0.1667, 1.0, 0.0709], ["C", 0.3333, 0.3333, 0.0709], ["C", 0.5, 0.6667, 0.0709], ["C", 0.5, 0.1667, 0.0709], ["C", 0.6667, 0.5, 0.0709], ["C", 0.8333, 0.8333, 0.0709], ["C", 0.6667, 1.0, 0.0709], ["C", 0.8333, 0.3333, 0.0709], ["C", 0.0, 0.6667, 0.0709], ["C", 0.0, 0.1667, 0.0709], ["Si", 0.1667, 0.5, 0.1137], ["Si", 0.3333, 0.8333, 0.1137], ["Si", 0.1667, 1.0, 0.1137], ["Si", 0.3333, 0.3333, 0.1137], ["Si", 0.5, 0.6667, 0.1137], ["Si", 0.5, 0.1667, 0.1137], ["Si", 0.6667, 0.5, 0.1137], ["Si", 0.8333, 0.8333, 0.1137], ["Si", 0.6667, 1.0, 0.1137], ["Si", 0.8333, 0.3333, 0.1137], ["Si", 0.0, 0.6667, 0.1137], ["Si", 0.0, 0.1667, 0.1137], ["C", 0.1667, 0.6667, 0.1279], ["C", 0.3333, 0.0, 0.1279], ["C", 0.1667, 0.1667, 0.1279], ["C", 0.3333, 0.5, 0.1279], ["C", 0.5, 0.8333, 0.1279], ["C", 0.5, 0.3333, 0.1279], ["C", 0.6667, 0.6667, 0.1279], ["C", 0.8333, 0.0, 0.1279], ["C", 0.6667, 0.1667, 0.1279], ["C", 0.8333, 0.5, 0.1279], ["C", 0.0, 0.8333, 0.1279], ["C", 0.0, 0.3333, 0.1279], ["Si", 0.1667, 0.6667, 0.1705], ["Si", 0.3333, 0.0, 0.1705], ["Si", 0.1667, 0.1667, 0.1705], ["Si", 0.3333, 0.5, 0.1705], ["Si", 0.5, 0.8333, 0.1705], ["Si", 0.5, 0.3333, 0.1705], ["Si", 0.6667, 0.6667, 0.1705], ["Si", 0.8333, 0.0, 0.1705], ["Si", 0.6667, 0.1667, 0.1705], ["Si", 0.8333, 0.5, 0.1705], ["Si", 0.0, 0.8333, 0.1705], ["Si", 0.0, 0.3333, 0.1705], ["C", 1.0, 0.5, 0.1846], ["C", 0.1667, 0.8333, 0.1846], ["C", 0.0, 0.0, 0.1846], ["C", 0.1667, 0.3333, 0.1846], ["C", 0.3333, 0.6667, 0.1846], ["C", 0.3333, 0.1667, 0.1846], ["C", 0.5, 0.5, 0.1846], ["C", 0.6667, 0.8333, 0.1846], ["C", 0.5, 1.0, 0.1846], ["C", 0.6667, 0.3333, 0.1846], ["C", 0.8333, 0.6667, 0.1846], ["C", 0.8333, 0.1667, 0.1846], ["Si", 1.0, 0.5, 0.2274], ["Si", 0.1667, 0.8333, 0.2274], ["Si", 0.0, 0.0, 0.2274], ["Si", 0.1667, 0.3333, 0.2274], ["Si", 0.3333, 0.6667, 0.2274], ["Si", 0.3333, 0.1667, 0.2274], ["Si", 0.5, 0.5, 0.2274], ["Si", 0.6667, 0.8333, 0.2274], ["Si", 0.5, 1.0, 0.2274], ["Si", 0.6667, 0.3333, 0.2274], ["Si", 0.8333, 0.6667, 0.2274], ["Si", 0.8333, 0.1667, 0.2274], ["C", 0.1667, 0.6667, 0.2416], ["C", 0.3333, 0.0, 0.2416], ["C", 0.1667, 0.1667, 0.2416], ["C", 0.3333, 0.5, 0.2416], ["C", 0.5, 0.8333, 0.2416], ["C", 0.5, 0.3333, 0.2416], ["C", 0.6667, 0.6667, 0.2416], ["C", 0.8333, 0.0, 0.2416], ["C", 0.6667, 0.1667, 0.2416], ["C", 0.8333, 0.5, 0.2416], ["C", 0.0, 0.8333, 0.2416], ["C", 0.0, 0.3333, 0.2416], ["H", 0.1667, 0.6667, 0.2658], ["H", 0.3333, 0.0, 0.2658], ["H", 0.1667, 0.1667, 0.2658], ["H", 0.3333, 0.5, 0.2658], ["H", 0.5, 0.8333, 0.2658], ["H", 0.5, 0.3333, 0.2658], ["H", 0.6667, 0.6667, 0.2658], ["H", 0.8333, 0.0, 0.2658], ["H", 0.6667, 0.1667, 0.2658], ["H", 0.8333, 0.5, 0.2658], ["H", 0.0, 0.8333, 0.2658], ["H", 0.0, 0.3333, 0.2658], ["O", 0.0041, 0.0035, 0.9644], ["O", 0.5752, 0.461, 0.8302], ["Ta", 0.4647, 0.9217, 0.841], ["O", 0.9787, 0.3663, 0.7477], ["N", 0.3948, 0.3197, 0.8913], ["O", 0.4338, 0.6052, 0.8045], ["O", 0.5261, 0.0008, 0.9639], ["O", 0.0618, 0.5527, 0.8982], ["Ta", 0.7352, 0.6884, 0.931], ["O", 0.1834, 0.3619, 0.7156], ["O", 0.329, 0.6937, 0.6554], ["N", 0.5749, 0.6924, 0.9118], ["N", 0.0892, 0.9296, 0.8343], ["O", 0.155, 0.5554, 0.7916], ["O", 0.8354, 0.3365, 0.9183], ["O", 0.3826, 0.3155, 0.707], ["O", 0.5072, 0.9965, 0.6559], ["O", 0.2367, 0.4657, 0.9064], ["N", 0.0775, 0.089, 0.7184], ["O", 0.536, 0.1871, 0.9152], ["O", 0.3691, 0.6831, 0.9634], ["O", 0.3827, 0.6352, 0.742], ["O", 0.6395, 0.3072, 0.9634], ["Ta", 0.3844, 0.4586, 0.7343], ["Ta", 0.8363, 0.462, 0.8852], ["N", 0.8675, 0.7803, 0.7184], ["O", 0.2902, 0.2425, 0.83], ["N", 0.594, 0.585, 0.7169], ["O", 0.6467, 0.9951, 0.9146], ["O", 0.5355, 0.4583, 0.7657], ["Ta", 0.816, 0.3704, 0.6799], ["O", 0.7208, 0.8958, 0.7064], ["O", 0.4703, 0.7561, 0.8583], ["Ta", 0.4643, 0.2789, 0.8553], ["O", 0.7214, 0.5176, 0.9123], ["O", 0.3286, 0.193, 0.6555], ["O", 0.9549, 0.6254, 0.755], ["O", 0.8032, 0.1533, 0.656], ["N", 0.0384, 0.0203, 0.6601], ["Ta", 0.6733, 0.1556, 0.9362], ["O", 0.1533, 0.8159, 0.6551], ["O", 0.9971, 0.2431, 0.9063], ["O", 0.9097, 0.6395, 0.8637], ["O", 0.6627, 0.3389, 0.8654], ["Ta", 0.2705, 0.7859, 0.6862], ["Ta", 0.8624, 0.1988, 0.8347], ["O", 0.8448, 0.0973, 0.7487], ["Ta", 0.229, 0.4486, 0.8061], ["O", 0.4588, 0.8916, 0.8012], ["O", 0.3496, 0.7692, 0.91], ["O", 0.1568, 0.8564, 0.9625], ["O", 0.2647, 0.7893, 0.7588], ["O", 0.6617, 0.3317, 0.654], ["Ta", 0.6887, 0.7086, 0.6838], ["O", 0.8251, 0.6644, 0.9663], ["N", 0.256, 0.3485, 0.7702], ["N", 0.9744, 0.473, 0.6562], ["O", 0.6757, 0.0488, 0.8469], ["Ta", 0.0972, 0.8073, 0.8632], ["O", 0.147, 0.3523, 0.9618], ["O", 0.5376, 0.5554, 0.6567], ["O", 0.658, 0.8468, 0.6548], ["O", 0.9071, 0.3621, 0.8553], ["O", 0.1715, 0.8924, 0.9006], ["Ta", 0.6519, 0.0054, 0.6844], ["O", 0.4263, 0.0817, 0.8498], ["Ta", 0.5937, 0.5823, 0.7986], ["O", 0.5647, 0.0575, 0.7541], ["O", 0.0339, 0.2652, 0.802], ["Ta", 0.095, 0.0911, 0.8177], ["Ta", 0.8297, 0.8952, 0.7529], ["O", 0.7293, 0.1856, 0.7068], ["Ta", 0.7518, 0.2229, 0.7564], ["N", 0.7729, 0.7078, 0.7775], ["Ta", 0.0627, 0.2252, 0.7503], ["Ta", 0.5179, 0.8034, 0.9332], ["Ta", 0.0557, 0.4125, 0.9305], ["Ta", 0.1575, 0.2694, 0.8831], ["O", 0.9114, 0.8366, 0.917], ["N", 0.145, 0.626, 0.7073], ["O", 0.5188, 0.4838, 0.9605], ["Ta", 0.4741, 0.3109, 0.9335], ["O", 0.1433, 0.1175, 0.9062], ["O", 0.1669, 0.3342, 0.6551], ["O", 0.0081, 0.5025, 0.9631], ["O", 0.828, 0.1826, 0.9644], ["O", 0.7744, 0.2191, 0.798], ["Ta", 0.463, 0.8499, 0.7562], ["Ta", 0.0455, 0.9187, 0.6962], ["O", 0.6742, 0.8193, 0.9636], ["O", 0.8297, 0.6976, 0.6567], ["Ta", 0.7494, 0.5694, 0.7414], ["O", 0.4661, 0.8825, 0.7087], ["N", 0.0018, 0.0236, 0.7772], ["Ta", 0.2073, 0.2267, 0.6836], ["N", 0.0048, 0.1435, 0.8513], ["N", 0.2424, 0.7629, 0.8509], ["O", 0.6361, 0.843, 0.7664], ["O", 0.2187, 0.9243, 0.7058], ["Ta", 0.2859, 0.641, 0.8776], ["O", 0.2264, 0.4521, 0.8505], ["Ta", 0.1116, 0.9683, 0.9342], ["O", 0.8087, 0.5051, 0.7047], ["O", 0.7135, 0.3748, 0.7545], ["N", 0.32, 0.1676, 0.9571], ["Ta", 0.1046, 0.5955, 0.7492]]}, "structure_after_r2scan": {"lattice_angstrom": [[9.228, 5.328, 0.0], [-9.228, 5.328, 0.0], [0.0, 0.0, 44.296]], "sites_fractional": [["Si", 0.9964, 0.4956, 0.6187], ["Si", 0.1613, 0.8285, 0.6186], ["Si", 0.0074, 0.0037, 0.6201], ["Si", 0.1659, 0.3327, 0.6182], ["Si", 0.3303, 0.669, 0.6186], ["Si", 0.3321, 0.1697, 0.6187], ["Si", 0.5047, 0.5085, 0.62], ["Si", 0.6656, 0.8357, 0.6175], ["Si", 0.4996, 0.9998, 0.6185], ["Si", 0.6648, 0.3344, 0.6174], ["Si", 0.8343, 0.6731, 0.6195], ["Si", 0.83, 0.1643, 0.6188], ["C", 0.1633, 0.6646, 0.6042], ["C", 0.3316, 0.9994, 0.6061], ["C", 0.1674, 0.1684, 0.6036], ["C", 0.3342, 0.5026, 0.6059], ["C", 0.499, 0.8341, 0.6041], ["C", 0.4996, 0.3374, 0.6053], ["C", 0.6688, 0.671, 0.6043], ["C", 0.8358, 0.0008, 0.6056], ["C", 0.665, 0.1667, 0.6041], ["C", 0.832, 0.504, 0.605], ["C", 1.0, 0.8348, 0.6047], ["C", 0.9981, 0.33, 0.6044], ["Si", 0.1657, 0.666, 0.5619], ["Si", 0.3329, 0.9997, 0.5624], ["Si", 0.1663, 0.1666, 0.5617], ["Si", 0.3336, 0.5004, 0.5624], ["Si", 0.4997, 0.8333, 0.5616], ["Si", 0.4997, 0.3344, 0.5622], ["Si", 0.6673, 0.6672, 0.5618], ["Si", 0.8345, 0.0004, 0.5622], ["Si", 0.6664, 0.1664, 0.5617], ["Si", 0.8332, 0.5014, 0.5621], ["Si", 0.9997, 0.8334, 0.562], ["Si", 0.9994, 0.3321, 0.5619], ["C", 0.1667, 0.5, 0.5477], ["C", 0.3333, 0.8333, 0.5477], ["C", 0.1667, 1.0, 0.5477], ["C", 0.3333, 0.3333, 0.5477], ["C", 0.5, 0.6667, 0.5477], ["C", 0.5, 0.1667, 0.5477], ["C", 0.6667, 0.5, 0.5477], ["C", 0.8333, 0.8333, 0.5477], ["C", 0.6667, 1.0, 0.5477], ["C", 0.8333, 0.3333, 0.5477], ["C", 0.0, 0.6667, 0.5477], ["C", 0.0, 0.1667, 0.5477], ["Si", 0.1667, 0.5, 0.505], ["Si", 0.3333, 0.8333, 0.505], ["Si", 0.1667, 1.0, 0.505], ["Si", 0.3333, 0.3333, 0.505], ["Si", 0.5, 0.6667, 0.505], ["Si", 0.5, 0.1667, 0.505], ["Si", 0.6667, 0.5, 0.505], ["Si", 0.8333, 0.8333, 0.505], ["Si", 0.6667, 1.0, 0.505], ["Si", 0.8333, 0.3333, 0.505], ["Si", 0.0, 0.6667, 0.505], ["Si", 0.0, 0.1667, 0.505], ["C", 0.1667, 0.6667, 0.4907], ["C", 0.3333, 0.0, 0.4907], ["C", 0.1667, 0.1667, 0.4907], ["C", 0.3333, 0.5, 0.4907], ["C", 0.5, 0.8333, 0.4907], ["C", 0.5, 0.3333, 0.4907], ["C", 0.6667, 0.6667, 0.4907], ["C", 0.8333, 0.0, 0.4907], ["C", 0.6667, 0.1667, 0.4907], ["C", 0.8333, 0.5, 0.4907], ["C", 0.0, 0.8333, 0.4907], ["C", 0.0, 0.3333, 0.4907], ["Si", 0.1667, 0.6667, 0.4481], ["Si", 0.3333, 0.0, 0.4481], ["Si", 0.1667, 0.1667, 0.4481], ["Si", 0.3333, 0.5, 0.4481], ["Si", 0.5, 0.8333, 0.4481], ["Si", 0.5, 0.3333, 0.4481], ["Si", 0.6667, 0.6667, 0.4481], ["Si", 0.8333, 0.0, 0.4481], ["Si", 0.6667, 0.1667, 0.4481], ["Si", 0.8333, 0.5, 0.4481], ["Si", 0.0, 0.8333, 0.4481], ["Si", 0.0, 0.3333, 0.4481], ["C", 1.0, 0.5, 0.434], ["C", 0.1667, 0.8333, 0.434], ["C", 0.0, 0.0, 0.434], ["C", 0.1667, 0.3333, 0.434], ["C", 0.3333, 0.6667, 0.434], ["C", 0.3333, 0.1667, 0.434], ["C", 0.5, 0.5, 0.434], ["C", 0.6667, 0.8333, 0.434], ["C", 0.5, 1.0, 0.434], ["C", 0.6667, 0.3333, 0.434], ["C", 0.8333, 0.6667, 0.434], ["C", 0.8333, 0.1667, 0.434], ["Si", 1.0, 0.5, 0.3913], ["Si", 0.1667, 0.8333, 0.3913], ["Si", 0.0, 0.0, 0.3913], ["Si", 0.1667, 0.3333, 0.3913], ["Si", 0.3333, 0.6667, 0.3913], ["Si", 0.3333, 0.1667, 0.3913], ["Si", 0.5, 0.5, 0.3913], ["Si", 0.6667, 0.8333, 0.3913], ["Si", 0.5, 1.0, 0.3913], ["Si", 0.6667, 0.3333, 0.3913], ["Si", 0.8333, 0.6667, 0.3913], ["Si", 0.8333, 0.1667, 0.3913], ["C", 0.1667, 0.6667, 0.3771], ["C", 0.3333, 0.0, 0.3771], ["C", 0.1667, 0.1667, 0.3771], ["C", 0.3333, 0.5, 0.3771], ["C", 0.5, 0.8333, 0.3771], ["C", 0.5, 0.3333, 0.3771], ["C", 0.6667, 0.6667, 0.3771], ["C", 0.8333, 0.0, 0.3771], ["C", 0.6667, 0.1667, 0.3771], ["C", 0.8333, 0.5, 0.3771], ["C", 0.0, 0.8333, 0.3771], ["C", 0.0, 0.3333, 0.3771], ["H", 0.1667, 0.6667, 0.3529], ["H", 0.3333, 0.0, 0.3529], ["H", 0.1667, 0.1667, 0.3529], ["H", 0.3333, 0.5, 0.3529], ["H", 0.5, 0.8333, 0.3529], ["H", 0.5, 0.3333, 0.3529], ["H", 0.6667, 0.6667, 0.3529], ["H", 0.8333, 0.0, 0.3529], ["H", 0.6667, 0.1667, 0.3529], ["H", 0.8333, 0.5, 0.3529], ["H", 0.0, 0.8333, 0.3529], ["H", 0.0, 0.3333, 0.3529], ["Si", 0.0003, 0.4984, 0.9993], ["Si", 0.1645, 0.835, 0.9987], ["Si", 0.9992, 0.9994, 0.0007], ["Si", 0.1635, 0.3342, 0.9985], ["Si", 0.337, 0.6667, 0.9999], ["Si", 0.3318, 0.1669, 0.9984], ["Si", 0.505, 0.4959, 0.9988], ["Si", 0.6675, 0.8284, 0.0006], ["Si", 0.5018, 0.9967, 0.0013], ["Si", 0.6628, 0.3273, 0.0001], ["Si", 0.8346, 0.6662, 0.0015], ["Si", 0.8335, 0.1674, 0.0011], ["C", 0.1677, 0.6676, 0.0125], ["C", 0.3337, 0.9997, 0.0128], ["C", 0.1661, 0.1679, 0.0132], ["C", 0.3357, 0.4976, 0.0124], ["C", 0.5019, 0.8313, 0.0149], ["C", 0.499, 0.3305, 0.0142], ["C", 0.6661, 0.6629, 0.0147], ["C", 0.8323, 0.9986, 0.0138], ["C", 0.6662, 0.1647, 0.0151], ["C", 0.8324, 0.4966, 0.0133], ["C", 0.0004, 0.8334, 0.015], ["C", 0.0, 0.3335, 0.0146], ["Si", 0.1667, 0.6671, 0.0561], ["Si", 0.3331, 0.0, 0.0562], ["Si", 0.1668, 0.1673, 0.0563], ["Si", 0.334, 0.4991, 0.056], ["Si", 0.5004, 0.8329, 0.0571], ["Si", 0.4995, 0.3328, 0.0567], ["Si", 0.6658, 0.6655, 0.057], ["Si", 0.8329, 0.9996, 0.0568], ["Si", 0.6665, 0.1665, 0.0572], ["Si", 0.833, 0.4989, 0.0565], ["Si", 0.0004, 0.8335, 0.057], ["Si", 0.0001, 0.3335, 0.0568], ["C", 0.1667, 0.5, 0.0709], ["C", 0.3333, 0.8333, 0.0709], ["C", 0.1667, 1.0, 0.0709], ["C", 0.3333, 0.3333, 0.0709], ["C", 0.5, 0.6667, 0.0709], ["C", 0.5, 0.1667, 0.0709], ["C", 0.6667, 0.5, 0.0709], ["C", 0.8333, 0.8333, 0.0709], ["C", 0.6667, 1.0, 0.0709], ["C", 0.8333, 0.3333, 0.0709], ["C", 0.0, 0.6667, 0.0709], ["C", 0.0, 0.1667, 0.0709], ["Si", 0.1667, 0.5, 0.1137], ["Si", 0.3333, 0.8333, 0.1137], ["Si", 0.1667, 1.0, 0.1137], ["Si", 0.3333, 0.3333, 0.1137], ["Si", 0.5, 0.6667, 0.1137], ["Si", 0.5, 0.1667, 0.1137], ["Si", 0.6667, 0.5, 0.1137], ["Si", 0.8333, 0.8333, 0.1137], ["Si", 0.6667, 1.0, 0.1137], ["Si", 0.8333, 0.3333, 0.1137], ["Si", 0.0, 0.6667, 0.1137], ["Si", 0.0, 0.1667, 0.1137], ["C", 0.1667, 0.6667, 0.1279], ["C", 0.3333, 0.0, 0.1279], ["C", 0.1667, 0.1667, 0.1279], ["C", 0.3333, 0.5, 0.1279], ["C", 0.5, 0.8333, 0.1279], ["C", 0.5, 0.3333, 0.1279], ["C", 0.6667, 0.6667, 0.1279], ["C", 0.8333, 0.0, 0.1279], ["C", 0.6667, 0.1667, 0.1279], ["C", 0.8333, 0.5, 0.1279], ["C", 0.0, 0.8333, 0.1279], ["C", 0.0, 0.3333, 0.1279], ["Si", 0.1667, 0.6667, 0.1705], ["Si", 0.3333, 0.0, 0.1705], ["Si", 0.1667, 0.1667, 0.1705], ["Si", 0.3333, 0.5, 0.1705], ["Si", 0.5, 0.8333, 0.1705], ["Si", 0.5, 0.3333, 0.1705], ["Si", 0.6667, 0.6667, 0.1705], ["Si", 0.8333, 0.0, 0.1705], ["Si", 0.6667, 0.1667, 0.1705], ["Si", 0.8333, 0.5, 0.1705], ["Si", 0.0, 0.8333, 0.1705], ["Si", 0.0, 0.3333, 0.1705], ["C", 1.0, 0.5, 0.1846], ["C", 0.1667, 0.8333, 0.1846], ["C", 0.0, 0.0, 0.1846], ["C", 0.1667, 0.3333, 0.1846], ["C", 0.3333, 0.6667, 0.1846], ["C", 0.3333, 0.1667, 0.1846], ["C", 0.5, 0.5, 0.1846], ["C", 0.6667, 0.8333, 0.1846], ["C", 0.5, 1.0, 0.1846], ["C", 0.6667, 0.3333, 0.1846], ["C", 0.8333, 0.6667, 0.1846], ["C", 0.8333, 0.1667, 0.1846], ["Si", 1.0, 0.5, 0.2274], ["Si", 0.1667, 0.8333, 0.2274], ["Si", 0.0, 0.0, 0.2274], ["Si", 0.1667, 0.3333, 0.2274], ["Si", 0.3333, 0.6667, 0.2274], ["Si", 0.3333, 0.1667, 0.2274], ["Si", 0.5, 0.5, 0.2274], ["Si", 0.6667, 0.8333, 0.2274], ["Si", 0.5, 1.0, 0.2274], ["Si", 0.6667, 0.3333, 0.2274], ["Si", 0.8333, 0.6667, 0.2274], ["Si", 0.8333, 0.1667, 0.2274], ["C", 0.1667, 0.6667, 0.2416], ["C", 0.3333, 0.0, 0.2416], ["C", 0.1667, 0.1667, 0.2416], ["C", 0.3333, 0.5, 0.2416], ["C", 0.5, 0.8333, 0.2416], ["C", 0.5, 0.3333, 0.2416], ["C", 0.6667, 0.6667, 0.2416], ["C", 0.8333, 0.0, 0.2416], ["C", 0.6667, 0.1667, 0.2416], ["C", 0.8333, 0.5, 0.2416], ["C", 0.0, 0.8333, 0.2416], ["C", 0.0, 0.3333, 0.2416], ["H", 0.1667, 0.6667, 0.2658], ["H", 0.3333, 0.0, 0.2658], ["H", 0.1667, 0.1667, 0.2658], ["H", 0.3333, 0.5, 0.2658], ["H", 0.5, 0.8333, 0.2658], ["H", 0.5, 0.3333, 0.2658], ["H", 0.6667, 0.6667, 0.2658], ["H", 0.8333, 0.0, 0.2658], ["H", 0.6667, 0.1667, 0.2658], ["H", 0.8333, 0.5, 0.2658], ["H", 0.0, 0.8333, 0.2658], ["H", 0.0, 0.3333, 0.2658], ["O", 0.9998, 0.9964, 0.9639], ["O", 0.5605, 0.4571, 0.8294], ["Ta", 0.4634, 0.9013, 0.8401], ["O", 0.9689, 0.3275, 0.7466], ["N", 0.3837, 0.2952, 0.8887], ["O", 0.4102, 0.5758, 0.8001], ["O", 0.5213, 0.9912, 0.9642], ["O", 0.0492, 0.5296, 0.8972], ["Ta", 0.7058, 0.656, 0.9318], ["O", 0.1789, 0.3345, 0.715], ["O", 0.3237, 0.6869, 0.6551], ["N", 0.5495, 0.6648, 0.9127], ["N", 0.0908, 0.9042, 0.8351], ["O", 0.1292, 0.5069, 0.7922], ["O", 0.8292, 0.3164, 0.9175], ["O", 0.3692, 0.2747, 0.7081], ["O", 0.5074, 0.9898, 0.6561], ["O", 0.2292, 0.4461, 0.9062], ["N", 0.0601, 0.0549, 0.7158], ["O", 0.53, 0.1713, 0.9152], ["O", 0.3593, 0.6769, 0.9635], ["O", 0.3992, 0.6112, 0.7375], ["O", 0.6409, 0.3002, 0.963], ["Ta", 0.3802, 0.4227, 0.7339], ["Ta", 0.83, 0.4393, 0.8843], ["N", 0.8594, 0.7529, 0.7168], ["O", 0.291, 0.2163, 0.8253], ["N", 0.5934, 0.5404, 0.7156], ["O", 0.6386, 0.9796, 0.9146], ["O", 0.5328, 0.4418, 0.7669], ["Ta", 0.817, 0.3437, 0.6784], ["O", 0.6864, 0.8533, 0.7094], ["O", 0.4768, 0.7339, 0.8571], ["Ta", 0.4615, 0.2647, 0.8526], ["O", 0.7111, 0.4972, 0.9118], ["O", 0.3247, 0.1782, 0.6552], ["O", 0.953, 0.5942, 0.7548], ["O", 0.8024, 0.1485, 0.6564], ["N", 0.0347, 0.0114, 0.6588], ["Ta", 0.6667, 0.1405, 0.9366], ["O", 0.1414, 0.808, 0.656], ["O", 0.9949, 0.2188, 0.9088], ["O", 0.9005, 0.6088, 0.8603], ["O", 0.657, 0.3245, 0.8631], ["Ta", 0.2599, 0.7637, 0.6875], ["Ta", 0.8602, 0.1689, 0.8353], ["O", 0.8385, 0.0576, 0.7512], ["Ta", 0.2186, 0.4121, 0.8058], ["O", 0.4592, 0.8653, 0.8008], ["O", 0.3417, 0.75, 0.9084], ["O", 0.1517, 0.8507, 0.962], ["O", 0.2674, 0.7415, 0.7603], ["O", 0.6637, 0.3252, 0.6546], ["Ta", 0.6781, 0.6848, 0.6857], ["O", 0.8341, 0.6724, 0.9651], ["N", 0.2464, 0.3147, 0.769], ["N", 0.9726, 0.4649, 0.656], ["O", 0.6774, 0.0162, 0.8466], ["Ta", 0.0913, 0.7702, 0.8622], ["O", 0.1469, 0.3452, 0.9619], ["O", 0.5346, 0.5461, 0.6564], ["O", 0.6606, 0.8408, 0.6555], ["O", 0.8961, 0.3293, 0.8561], ["O", 0.1394, 0.8456, 0.9005], ["Ta", 0.6381, 0.9791, 0.685], ["O", 0.4323, 0.0646, 0.8474], ["Ta", 0.5925, 0.582, 0.7969], ["O", 0.5699, 0.0144, 0.7543], ["O", 0.0262, 0.2216, 0.8022], ["Ta", 0.0957, 0.0634, 0.8176], ["Ta", 0.8343, 0.8602, 0.7535], ["O", 0.7271, 0.1563, 0.7078], ["Ta", 0.7492, 0.1891, 0.7569], ["N", 0.7824, 0.6761, 0.7761], ["Ta", 0.0559, 0.1845, 0.7485], ["Ta", 0.5049, 0.7901, 0.9334], ["Ta", 0.0487, 0.3956, 0.9305], ["Ta", 0.1513, 0.2416, 0.8848], ["O", 0.8769, 0.8112, 0.9146], ["N", 0.1429, 0.5971, 0.7076], ["O", 0.5343, 0.4874, 0.9608], ["Ta", 0.4762, 0.3018, 0.9331], ["O", 0.1383, 0.0865, 0.9079], ["O", 0.1655, 0.3218, 0.6552], ["O", 0.0057, 0.4935, 0.9623], ["O", 0.8269, 0.176, 0.9642], ["O", 0.7749, 0.1939, 0.7986], ["Ta", 0.4641, 0.8074, 0.757], ["Ta", 0.0283, 0.8767, 0.6905], ["O", 0.6628, 0.8077, 0.9633], ["O", 0.8369, 0.7005, 0.6579], ["Ta", 0.7432, 0.5292, 0.7417], ["O", 0.4523, 0.8608, 0.7083], ["N", 0.0076, 0.9886, 0.7764], ["Ta", 0.1948, 0.2012, 0.6827], ["N", 0.0093, 0.1189, 0.8526], ["N", 0.2469, 0.7377, 0.8503], ["O", 0.6324, 0.7894, 0.7731], ["O", 0.1945, 0.8891, 0.7077], ["Ta", 0.2975, 0.619, 0.8764], ["O", 0.2246, 0.4239, 0.8502], ["Ta", 0.065, 0.9206, 0.9324], ["O", 0.8115, 0.4704, 0.7063], ["O", 0.7002, 0.3359, 0.7554], ["N", 0.3374, 0.1831, 0.9594], ["Ta", 0.0947, 0.5548, 0.7492]]}, "definitions": "The barrier for holes is the channel's valence edge less the insulator's, and that for electrons is the insulator's conduction edge less the channel's. By our own rule, the glass's valence edge passes over one filled level for every 20 anions, which in oxides usually puts it 0.2 to 0.7 eV under the highest, and with nitrogen can put it further. Its conduction edge passes over up to as many empty levels that are spread over fewer than ten atoms.", "run_times": ["r²SCAN and HSE06 on the channel's crystal (8 atoms): 8 s on 16 vCPUs (Intel Xeon).", "melt, quench and vibrations of the glass with PET-MAD, 6 runs (98 atoms): 875 to 1,927 s each on 4 vCPUs (AMD EPYC, Intel Xeon).", "r²SCAN relaxation of the glass in the DFT code, 6 runs (98 atoms): 231 to 606 s each on 16 vCPUs (AMD EPYC, Intel Xeon).", "levels of the glass in the DFT code, once with HSE06 and twice with dielectric-dependent PBE0, 6 runs (98 atoms): 158 to 317 s each on 16 vCPUs (AMD EPYC).", "melt and quench of the insulator on the channel with PET-MAD, 10 runs (274 atoms): 662 to 1,821 s each on 16 vCPUs (AMD EPYC, Intel Xeon).", "r²SCAN relaxation of the stack in the DFT code, 10 runs (370 atoms): 206 to 547 s each on 16 vCPUs (AMD EPYC, Intel Xeon)."]}